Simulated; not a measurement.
{"series": "Core levels after adsorption of compounds of Ta on bare GaAs(110)", "what_changes": "the ligands", "about": "These values are gathered from the members' own records, and the series may have further members that aren't given here. A pair of members is compared in the methods that have both. The methods disagree on it if two put it in opposite orders, each by more than any stated margin, and it's otherwise too close to tell if one is within that margin. Signs are counted likewise. A percentage is null where the mean size is within the margin. Agreement between methods doesn't show that they're right.", "quantities": [{"quantity": "Ta 4f7/2 binding energy from the clean face's vacuum level, in eV", "methods_and_checks": ["Plane-wave PAW DFT in VASP 6.6.1, as the difference of total energies with and without a core hole, corrected on a surface for the hole's periodic images. Each functional takes the same structure, which r²SCAN+rVV10 in our DFT code relaxed, mostly from a learned potential's proposal. Each element's binding energies are tied to one measured line, so the functionals' agreement on their size shows little, and it's their changes between members that test them. The runs have a frozen core, and on our test molecules r²SCAN's 2p shifts of Al, Si, P and S were on average 6 to 7% larger than all-electron PySCF's, by up to 0.6 eV, and some metals' were off by as large a share or more. A small shift whose initial- and final-state parts nearly cancel can be off by a larger one. A member with unlike atoms of an element gives the sort that its note names. Unless the quantity names an element, that atom can be of another element from one member to the next, as the one that binds comes first. Outside metals each face has its own zero, its vacuum level, so a change of binding energy between faces includes that of their potentials, and spectra wouldn't show it as it stands. Members can differ in their site and coverage, and their own records have the known errors."], "members": [{"member": "TaCl5", "note": "4f7/2 of Ta in TaCl5, bonded to 5 Cl, and to As of the surface; its own record has a doubt; its sort is unchecked against measurements. Its energy was slow to settle, probably as electrons drifted into a level that the hole pulls down, so every functional's value may include some or all of that transfer.", "r²SCAN": 31.13, "HSE06": 31.24, "PBEsol": 30.5}, {"member": "Ta(NMe2)5", "note": "4f7/2 of Ta in Ta(NMe2)5, bonded to 5 N, and to As of the surface; its sort is unchecked against measurements", "r²SCAN": 29.68, "HSE06": 29.61, "PBEsol": 29.15}], "agreement": {"margin": 0.1, "all methods": {"on_each_member's_sign": {"agree": 2, "disagree": 0}, "on_each_pair's_order": {"agree": 1, "disagree": 0}}, "HSE06 against r²SCAN": {"on_each_member's_sign": {"agree": 2, "disagree": 0}, "on_each_pair's_order": {"agree": 1, "disagree": 0}, "mean_difference": 0.02, "mean_absolute_difference_as_percent_of_the_mean_size": 0.3, "mean_absolute_difference_in_changes_between_members_as_percent_of_their_mean_size": 12.4}, "PBEsol against r²SCAN": {"on_each_member's_sign": {"agree": 2, "disagree": 0}, "on_each_pair's_order": {"agree": 1, "disagree": 0}, "mean_difference": -0.58, "mean_absolute_difference_as_percent_of_the_mean_size": 1.9, "mean_absolute_difference_in_changes_between_members_as_percent_of_their_mean_size": 6.9}}}, {"quantity": "shift of the named atom's line from the free molecule's, in eV", "methods_and_checks": ["Plane-wave PAW DFT in VASP 6.6.1, as the difference of total energies with and without a core hole, corrected on a surface for the hole's periodic images. Each functional takes the same structure, which r²SCAN+rVV10 in our DFT code relaxed, mostly from a learned potential's proposal. Each element's binding energies are tied to one measured line, so the functionals' agreement on their size shows little, and it's their changes between members that test them. The runs have a frozen core, and on our test molecules r²SCAN's 2p shifts of Al, Si, P and S were on average 6 to 7% larger than all-electron PySCF's, by up to 0.6 eV, and some metals' were off by as large a share or more. A small shift whose initial- and final-state parts nearly cancel can be off by a larger one. A member with unlike atoms of an element gives the sort that its note names. Unless the quantity names an element, that atom can be of another element from one member to the next, as the one that binds comes first. Outside metals each face has its own zero, its vacuum level, so a change of binding energy between faces includes that of their potentials, and spectra wouldn't show it as it stands. Members can differ in their site and coverage, and their own records have the known errors."], "members": [{"member": "TaCl5", "note": "4f7/2 of Ta in TaCl5, bonded to 5 Cl, and to As of the surface; counted from free TaCl5's Ta bonded to 5 Cl; its own record has a doubt; its sort is unchecked against measurements. Its energy was slow to settle, probably as electrons drifted into a level that the hole pulls down, so every functional's value may include some or all of that transfer.", "r²SCAN": -2.72, "HSE06": -2.6, "PBEsol": -2.75}, {"member": "Ta(NMe2)5", "note": "4f7/2 of Ta in Ta(NMe2)5, bonded to 5 N, and to As of the surface; counted from free Ta(NMe2)5's Ta bonded to 5 N; its sort is unchecked against measurements", "r²SCAN": 0.31, "HSE06": 0.27, "PBEsol": 0.25}], "agreement": {"margin": 0.1, "all methods": {"on_each_member's_sign": {"agree": 2, "disagree": 0}, "on_each_pair's_order": {"agree": 1, "disagree": 0}}, "HSE06 against r²SCAN": {"on_each_member's_sign": {"agree": 2, "disagree": 0}, "on_each_pair's_order": {"agree": 1, "disagree": 0}, "mean_difference": 0.04, "mean_absolute_difference_as_percent_of_the_mean_size": 5.3, "mean_absolute_difference_in_changes_between_members_as_percent_of_their_mean_size": 5.3}, "PBEsol against r²SCAN": {"on_each_member's_sign": {"agree": 2, "disagree": 0}, "on_each_pair's_order": {"agree": 1, "disagree": 0}, "mean_difference": -0.045, "mean_absolute_difference_as_percent_of_the_mean_size": 3.0, "mean_absolute_difference_in_changes_between_members_as_percent_of_their_mean_size": 1.0}}}, {"quantity": "shift from the substrate's own line, of a surface atom that the species has changed, in eV", "methods_and_checks": ["Plane-wave PAW DFT in VASP 6.6.1, as the difference of total energies with and without a core hole, corrected on a surface for the hole's periodic images. Each functional takes the same structure, which r²SCAN+rVV10 in our DFT code relaxed, mostly from a learned potential's proposal. Each element's binding energies are tied to one measured line, so the functionals' agreement on their size shows little, and it's their changes between members that test them. The runs have a frozen core, and on our test molecules r²SCAN's 2p shifts of Al, Si, P and S were on average 6 to 7% larger than all-electron PySCF's, by up to 0.6 eV, and some metals' were off by as large a share or more. A small shift whose initial- and final-state parts nearly cancel can be off by a larger one. A member with unlike atoms of an element gives the sort that its note names. Unless the quantity names an element, that atom can be of another element from one member to the next, as the one that binds comes first. Outside metals each face has its own zero, its vacuum level, so a change of binding energy between faces includes that of their potentials, and spectra wouldn't show it as it stands. Members can differ in their site and coverage, and their own records have the known errors."], "members": [{"member": "TaCl5", "note": "3d5/2 of surface As bonded to 3 Ga, and to Ta of the species; its sort is unchecked against measurements", "r²SCAN": 0.17, "HSE06": 0.21, "PBEsol": 0.13}, {"member": "Ta(NMe2)5", "note": "2p3/2 of surface Ga bonded to 3 As, and to N of the species; its sort is unchecked against measurements", "r²SCAN": -0.17, "HSE06": -0.16, "PBEsol": -0.18}], "agreement": {"margin": 0.1, "all methods": {"on_each_member's_sign": {"agree": 2, "disagree": 0}, "on_each_pair's_order": {"agree": 1, "disagree": 0}}, "HSE06 against r²SCAN": {"on_each_member's_sign": {"agree": 2, "disagree": 0}, "on_each_pair's_order": {"agree": 1, "disagree": 0}, "mean_difference": 0.025, "mean_absolute_difference_as_percent_of_the_mean_size": 14.7, "mean_absolute_difference_in_changes_between_members_as_percent_of_their_mean_size": 8.8}, "PBEsol against r²SCAN": {"on_each_member's_sign": {"agree": 2, "disagree": 0}, "on_each_pair's_order": {"agree": 1, "disagree": 0}, "mean_difference": -0.025, "mean_absolute_difference_as_percent_of_the_mean_size": 14.7, "mean_absolute_difference_in_changes_between_members_as_percent_of_their_mean_size": 8.8}}}]}